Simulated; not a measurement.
{"formula": "CaAu(SeO3)2", "space_group": "C2/c", "property": "band gap and magnetic moments under pressure", "method": {"name": "r²SCAN, from cells of slightly less and more volume with the shape and atoms relaxed, at 0 K", "program": "dft", "known_error": "In our tests of r²SCAN on nine mostly stiff crystals without moments, the gap's dE/d ln V was on average 1.0 eV from the measured one and its dE/dP 7 meV per GPa, though a soft crystal's error per GPa can be many times that, and those tests say nothing of a magnet's slopes."}, "notes": ["The slopes leave out spin–orbit coupling, which can change them.", "The remaining notes are on the crystal's structure and ground state.", "r²SCAN can choose the wrong magnetic order, or give one to a crystal that really has none."], "caution": "Some of these results are doubtful; see the notes after them.", "structure": {"cell": {"a": 7.767, "b": 5.279, "c": 14.977, "beta": 87.44}, "sites": [["Ca", "4e", 0, 0.0725, 0.25], ["Au", "4a", 0, 0, 0], ["Se", "8f", 0.134, 0.5024, 0.3916], ["O", "8f", 0.042, 0.2987, 0.0977], ["O", "8f", 0.0313, 0.2101, 0.878], ["O", "8f", 0.2007, 0.4333, 0.2873]], "relaxed_in": "r²SCAN", "starting_structure": "a guess, made by putting other elements into a known structure and scaling its cell"}, "values": {"gap_slope_with_pressure_meV_per_GPa": 2.9, "gap_slope_with_log_volume_eV": -0.13, "least_direct_gap_slope_with_log_volume_eV": -0.2, "log_moment_slope_with_log_volume": -0.06, "hydrostatic_bulk_modulus_GPa": 47.0}, "ground_state": {"method": "r²SCAN", "program": "dft", "energy_above_hull_meV_per_atom": 88, "band_gap_eV": 1.07, "band_gap_with_spin_orbit_eV": 1.03, "magnetic_order": "antiferromagnetic"}, "notes_on_the_results": {"notes": ["With 2% less and more volume (steps of 0.02 in ln V), and the shape and atoms relaxed, in the same magnetic order, the pressure changes by +1.00 and −0.88 GPa, which is a bulk modulus of 47.0 GPa. Each 1% of volume changes a by 0.69%, b by 0.14% and c by 0.17%, and the angles too.", "The r²SCAN gap changes by +2 meV when squeezed and by −3 meV when stretched, so dE/d ln V is −0.13 eV and dE/dP is 2.9 meV per GPa.", "The least direct gap changes by +3 meV when squeezed and by −4 meV when stretched, so its dE/d ln V is −0.20 eV and its dE/dP is 4.2 meV per GPa.", "The integral of the spin density's size, which is 0.11 μB per atom, changes by +0.10% when squeezed and by −0.13% when stretched, so d ln m/d ln V is −0.06.", "A slope of under 1 eV in the volume is within the method's error, so even its sign is unsure.", "The remaining notes are on the crystal's structure and ground state.", "Without a U, the gap in r²SCAN of a compound with moments on an open d shell can be several times too narrow."]}, "run_times": {"this_property": ["r²SCAN relaxation in a fixed cell, 11 runs (40 atoms, 64 k-points, spin-polarised): from 82 s (2 steps) to 6.9 min (6 steps) on 16 vCPUs, summing to 37 min.", "r²SCAN single point with band energies, 3 runs (40 atoms, 64 k-points, spin-polarised): from 62 s (bands at 43 k-points) to 97 s (bands at 55 k-points) on 16 vCPUs (AMD EPYC), summing to 3.9 min.", "Together these used 11 vCPU-hours."]}}